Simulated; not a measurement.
{"formula": "K4GeO4", "space_group": "P-1", "property": "surface energy and band edges", "of": {"face": "(1 0 1)", "termination": "K, with K at 0.30 Å and 2 O at 0.60 Å beneath it as cut"}, "method": {"name": "r²SCAN on a slab, with HSE06 for the band edges that are marked so", "program": "dft", "known_error": "In our tests on ten faces, ionisation energies were on average 0.4 eV off in HSE06 and 0.8 in r²SCAN, and up to 1.1 and 1.7 too low (MgO), and seven faces' affinities 0.3 and 0.4 eV off on average, and up to 0.9 and 1.2; the surface energy is untested."}, "notes": ["The cut breaks 18.1 K–O (2.62 to 2.93 Å) bonds per nm², for the two new faces together.", "The slab is bare and stoichiometric. A learned potential (PET-OMat) chose its cut and starting positions, from which r²SCAN relaxed it, with its middle held. A reconstruction may have been missed.", "The remaining notes are on the crystal's structure and ground state.", "The gap in r²SCAN is typically 20 to 30% too narrow, by our tests."], "caution": "Some of these results are doubtful; see the notes after them.", "structure": {"cell": {"a": 6.319, "b": 6.419, "c": 9.308, "alpha": 72.42, "beta": 80.19, "gamma": 66.5}, "sites": [["K", "2i", 0.2175, 0.4641, 0.1254], ["K", "2i", 0.2466, 0.2701, 0.5367], ["K", "2i", 0.2504, 0.9177, 0.3474], ["K", "2i", 0.2803, 0.0023, 0.9428], ["Ge", "2i", 0.2626, 0.6579, 0.7487], ["O", "2i", 0.0435, 0.7926, 0.8767], ["O", "2i", 0.1105, 0.6693, 0.6015], ["O", "2i", 0.4337, 0.3634, 0.8398], ["O", "2i", 0.4415, 0.8268, 0.6849]], "relaxed_in": "r²SCAN", "starting_structure": "a measured one from the Crystallography Open Database", "slab": {"atoms": 90, "thickness_A": 24.9, "surface_cell": {"a": 6.42, "b": 10.32, "gamma": 88.4}}}, "values": {"surface_energy_J_per_m2": 0.33, "ionisation_energy_eV": 2.78, "electron_affinity_eV": -0.73, "ionisation_energy_hse06_eV": 3.54, "electron_affinity_hse06_eV": -1.0, "tensile_surface_stress_averaged_over_directions_N_per_m": 0.0, "outer_atoms_move_out_from_slab_middle_A": {"K": -0.41}}, "ground_state": {"method": "r²SCAN", "program": "dft", "energy_above_hull_meV_per_atom": 0, "magnetic_order": "none"}, "notes_on_the_results": {"notes": ["Relaxing moves K atoms by up to 1.7 Å, so the values are of a face that has rearranged, and may no longer end as it was cut.", "The slab's lowest empty level lies 1.1 eV below the crystal's conduction band. It isn't counted as a state of the face, since it is bound by under 0.7 eV, if at all, and so probably spreads into the vacuum."]}, "run_times": {"this_property": ["The learned potential PET-OMat, first guess at the structure, which DFT may not use (18 atoms): 12 s on 4 vCPUs (AMD EPYC).", "The learned potential PET-OMat, screening and relaxations of candidate slabs, 4 runs: from 2.9 min (at most 128 atoms, 1 face) to 29 min (at most 128 atoms, 20 faces) on 16 vCPUs (AMD EPYC), summing to 40 min.", "r²SCAN relaxation in a fixed cell, 6 runs (cell with vacuum): from 48 s (54 atoms, 6 k-points, 8 steps) to 3.4 min (144 atoms, 4 k-points, 8 steps) on 16 vCPUs, summing to 15 min.", "r²SCAN single point, 7 runs (cell with vacuum): from 26 s (54 atoms, 4 k-points) to 2.3 min (144 atoms, 4 k-points) on 16 vCPUs (Intel Xeon), summing to 9.0 min.", "r²SCAN single point, 3 runs (18 atoms): from 22 s (40 k-points) to 36 s (44 k-points) on 4 vCPUs (Intel Xeon), summing to 93 s.", "r²SCAN single point with band energies, 3 runs (cell with vacuum): from 1.9 min (90 atoms, 8 k-points, bands at 17 k-points) to 5.9 min (144 atoms, 4 k-points, bands at 14 k-points) on 16 vCPUs (Intel Xeon), summing to 12 min.", "r²SCAN single point with band energies, 2 runs (18 atoms, bands at 1 k-point): 15 s (18 k-points) and 18 s (24 k-points) on 4 vCPUs (Intel Xeon).", "HSE06 single point with band energies (18 atoms, 18 k-points, bands at 1 k-point): 18 s on 16 vCPUs (Intel Xeon).", "HSE06 single point (54 atoms, 4 k-points, cell with vacuum): 1.7 min on 16 vCPUs (Intel Xeon).", "Together these used 21 vCPU-hours.", "These runs were for 3 cuts of its faces together."]}}